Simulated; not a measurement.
{"material": "amorphous Hf₀.₉Sc₀.₁O₁.₉₅ on AlGaAs₂", "family": "amorphous insulators on silicon, germanium and other cubic channels", "design": {"channel": "AlGaAs2", "host": "Hf", "guest": "Sc", "share": 0.1, "nitrogen": 0}, "what": "one cell of amorphous Hf₀.₉Sc₀.₁O₁.₉₅", "formula": "Hf32Sc4O70", "method": "Quenched from the melt with the learned potential PET-MAD, which also gave the vibrations, and relaxed with its cell in r²SCAN (our DFT code). The gap with vibrations is from one snapshot, so its difference from the gap at rest is noisy. A gap is at Γ. It passes over one filled level for every 20 anions, and up to as many empty ones that are spread over fewer than ten atoms. The optical permittivity is from r²SCAN in VASP.", "check_against_measurements": {"summary": "This method failed its check, against internal photoemission from one group on 12 channels and photoemission from seven groups on silicon. Between channels, a change in the insulator's conduction edge over the channel's valence edge was 0.68 eV off (root mean square), where 0.5 was allowed and predicting no change gives 0.70. A change of insulator was 0.69 eV off for electrons, against 0.64, and 0.87 for holes, against 0.92. Without silica, both were about twice as far off as predicting no change. Against internal photoemission, the conduction edges of insulators other than silica lay 0.5 eV too low on silicon, on average, and 0.5 eV too high on germanium. Barriers for holes were 0.7 eV too high on average, and Al₂O₃'s and HfO₂'s on silicon 0.9 to 2.3 eV too high. Nine of the alloy channels weren't compared, SiGe among them. The channel's gap, which the barrier for electrons subtracts, is unchecked, as are the density, the permittivity and the bonds.", "properties": {}}, "caveats": ["By our own rule, a cell is partly crystallised if its cations' strongest Bragg peak is over half a perfect crystal's. Glassy ones have 0.15 to 0.4 of it, and some lie between.", "The hybrid's gaps of these glasses can miss those of real films by about 2 eV either way. Silica's is 9.9 eV against a measured 8.9 (Afanas'ev and Stesmans, 2000)."], "quench_ps": 14.1, "partly_crystallised": false, "density_g_cm3": 8.443, "optical_permittivity_zz": 4.125, "gap_ev": {"r2scan": 4.645, "hse06": 5.822, "dielectric_dependent_pbe0": 6.51, "dielectric_dependent_pbe0_with_vibrations": 5.916}, "cations": {"Hf": {"anions_around": 6.312, "median_bond_angstrom": 2.1}, "Sc": {"anions_around": 6.25, "median_bond_angstrom": 2.093}}, "largest_force_left_ev_angstrom": 0.312, "structure_from_learned_potential": {"lattice_angstrom": [[11.129, 0.0, 0.0], [0.0, 11.129, 0.0], [0.0, 0.0, 11.129]], "sites_fractional": [["Hf", 0.4414, 0.2151, 0.5669], ["Hf", 0.085, 0.6274, 0.5689], ["Hf", 0.1095, 0.3851, 0.2587], ["O", 0.3077, 0.8713, 0.4117], ["O", 0.5632, 0.9524, 0.8584], ["Sc", 0.1528, 0.1284, 0.0881], ["O", 0.4599, 0.0119, 0.578], ["Hf", 0.9535, 0.3689, 0.7551], ["O", 0.6147, 0.7259, 0.7181], ["O", 0.574, 0.8122, 0.45], ["O", 0.7301, 0.5153, 0.8299], ["O", 0.8972, 0.8537, 0.1531], ["O", 0.5058, 0.538, 0.0696], ["Sc", 0.8558, 0.5734, 0.9743], ["O", 0.0259, 0.008, 0.9977], ["O", 0.8484, 0.7906, 0.6116], ["O", 0.1344, 0.7859, 0.2374], ["O", 0.1349, 0.7986, 0.6102], ["O", 0.1545, 0.0559, 0.6815], ["Hf", 0.4287, 0.7494, 0.3627], ["O", 0.0866, 0.3025, 0.0963], ["Hf", 0.8196, 0.4575, 0.2887], ["O", 0.3634, 0.8432, 0.702], ["O", 0.2684, 0.3314, 0.3158], ["O", 0.9698, 0.2448, 0.8946], ["Sc", 0.8861, 0.2749, 0.0509], ["Hf", 0.976, 0.7068, 0.2392], ["Hf", 0.4303, 0.1221, 0.1998], ["O", 0.9913, 0.5249, 0.2801], ["Hf", 0.9874, 0.9096, 0.5961], ["Hf", 0.282, 0.7182, 0.822], ["O", 0.9827, 0.92, 0.7745], ["O", 0.4107, 0.584, 0.7619], ["O", 0.984, 0.6641, 0.0597], ["O", 0.5607, 0.2492, 0.1823], ["O", 0.6407, 0.4366, 0.2693], ["Hf", 0.6066, 0.3949, 0.0863], ["O", 0.2639, 0.3646, 0.8955], ["O", 0.7856, 0.3208, 0.6967], ["Hf", 0.7721, 0.7414, 0.4458], ["Hf", 0.7944, 0.6522, 0.7173], ["O", 0.2025, 0.507, 0.1556], ["O", 0.7372, 0.1169, 0.3223], ["O", 0.9744, 0.1963, 0.6736], ["Hf", 0.6254, 0.2761, 0.3615], ["Hf", 0.7614, 0.9707, 0.1871], ["O", 0.8212, 0.068, 0.8187], ["Hf", 0.7786, 0.139, 0.6541], ["O", 0.3176, 0.2234, 0.0976], ["O", 0.4904, 0.3589, 0.4476], ["Hf", 0.0407, 0.0869, 0.83], ["O", 0.173, 0.5358, 0.448], ["O", 0.685, 0.9712, 0.6085], ["O", 0.4393, 0.7813, 0.1824], ["O", 0.1252, 0.3615, 0.6999], ["Hf", 0.5455, 0.8935, 0.6986], ["Hf", 0.6172, 0.0045, 0.4372], ["O", 0.4882, 0.133, 0.3757], ["O", 0.887, 0.0599, 0.5185], ["O", 0.1092, 0.9812, 0.4735], ["O", 0.6206, 0.1709, 0.7726], ["O", 0.4028, 0.7701, 0.9586], ["O", 0.7914, 0.4527, 0.0983], ["Hf", 0.3383, 0.4615, 0.4093], ["O", 0.1958, 0.5856, 0.7071], ["Hf", 0.2739, 0.9551, 0.5783], ["Hf", 0.9165, 0.1707, 0.3683], ["O", 0.9793, 0.4697, 0.9083], ["O", 0.4222, 0.619, 0.5033], ["O", 0.4729, 0.0713, 0.0206], ["O", 0.7599, 0.8993, 0.361], ["O", 0.5051, 0.3355, 0.9355], ["Hf", 0.6874, 0.0855, 0.9278], ["O", 0.8551, 0.727, 0.8707], ["Hf", 0.5081, 0.8922, 0.0425], ["Hf", 0.3646, 0.2119, 0.9208], ["O", 0.2049, 0.1209, 0.9139], ["Hf", 0.1566, 0.9434, 0.3067], ["O", 0.7187, 0.2827, 0.9632], ["Hf", 0.3601, 0.6258, 0.1004], ["O", 0.8008, 0.1109, 0.0799], ["O", 0.055, 0.2727, 0.4318], ["O", 0.1417, 0.7945, 0.8996], ["Hf", 0.9844, 0.8329, 0.9584], ["O", 0.7942, 0.6444, 0.2969], ["O", 0.0289, 0.0732, 0.2582], ["Hf", 0.3048, 0.4311, 0.7348], ["O", 0.7947, 0.3299, 0.4179], ["O", 0.3699, 0.2264, 0.7361], ["O", 0.687, 0.9109, 0.0317], ["O", 0.2713, 0.023, 0.1972], ["O", 0.9415, 0.5487, 0.6591], ["O", 0.3809, 0.5898, 0.285], ["O", 0.9667, 0.7397, 0.4319], ["Hf", 0.6366, 0.3497, 0.8033], ["O", 0.2589, 0.5913, 0.9521], ["O", 0.563, 0.9772, 0.2188], ["Hf", 0.5353, 0.5828, 0.631], ["O", 0.2987, 0.3555, 0.5646], ["O", 0.2872, 0.1321, 0.5095], ["O", 0.9166, 0.303, 0.2337], ["Sc", 0.1461, 0.4591, 0.9929], ["O", 0.7064, 0.599, 0.5511], ["O", 0.5182, 0.405, 0.6756], ["Hf", 0.1452, 0.2239, 0.5799], ["O", 0.6347, 0.1805, 0.5313]]}, "structure_after_r2scan": {"lattice_angstrom": [[10.907, -0.253, -0.08], [-0.253, 11.562, 0.78], [-0.08, 0.78, 10.993]], "sites_fractional": [["Hf", 0.4559, 0.2006, 0.6059], ["Hf", 0.0913, 0.6587, 0.5975], ["Hf", 0.1126, 0.368, 0.2492], ["O", 0.2681, 0.8889, 0.4265], ["O", 0.5907, 0.9582, 0.8666], ["Sc", 0.1422, 0.1309, 0.0765], ["O", 0.4348, 0.0307, 0.6531], ["Hf", 0.9614, 0.3903, 0.7498], ["O", 0.6181, 0.7311, 0.7132], ["O", 0.4834, 0.7897, 0.4722], ["O", 0.7283, 0.5301, 0.8431], ["O", 0.9436, 0.8437, 0.262], ["O", 0.5374, 0.5269, 0.1096], ["Sc", 0.8645, 0.5751, 0.9777], ["O", 0.0185, 0.9906, 0.0015], ["O", 0.8738, 0.7919, 0.5773], ["O", 0.1749, 0.7619, 0.2586], ["O", 0.1236, 0.8239, 0.6303], ["O", 0.13, 0.0593, 0.67], ["Hf", 0.3382, 0.721, 0.3645], ["O", 0.0966, 0.3021, 0.0864], ["Hf", 0.836, 0.4255, 0.3018], ["O", 0.3588, 0.8385, 0.7024], ["O", 0.2884, 0.3454, 0.2683], ["O", 0.9782, 0.2486, 0.8923], ["Sc", 0.8949, 0.2899, 0.0432], ["Hf", 0.0315, 0.6433, 0.2436], ["Hf", 0.419, 0.1036, 0.1992], ["O", 0.0167, 0.476, 0.3456], ["Hf", 0.9761, 0.931, 0.612], ["Hf", 0.296, 0.7096, 0.8338], ["O", 0.9513, 0.9395, 0.788], ["O", 0.3984, 0.6103, 0.7248], ["O", 0.9491, 0.6989, 0.0767], ["O", 0.5592, 0.2279, 0.185], ["O", 0.6572, 0.3864, 0.2834], ["Hf", 0.6159, 0.3807, 0.0903], ["O", 0.268, 0.3818, 0.8721], ["O", 0.7844, 0.3509, 0.6978], ["Hf", 0.827, 0.7235, 0.4085], ["Hf", 0.7895, 0.6635, 0.7097], ["O", 0.0915, 0.5211, 0.1325], ["O", 0.757, 0.08, 0.3221], ["O", 0.9869, 0.2304, 0.6681], ["Hf", 0.633, 0.2198, 0.3703], ["Hf", 0.8242, 0.977, 0.1947], ["O", 0.8048, 0.1072, 0.8049], ["Hf", 0.7951, 0.1925, 0.6335], ["O", 0.3157, 0.2122, 0.0788], ["O", 0.4964, 0.3046, 0.4426], ["Hf", 0.0248, 0.0994, 0.8274], ["O", 0.2455, 0.6331, 0.5158], ["O", 0.6438, 0.9405, 0.5723], ["O", 0.4406, 0.7683, 0.194], ["O", 0.1198, 0.4063, 0.6572], ["Hf", 0.5427, 0.8924, 0.7173], ["Hf", 0.5868, 0.9318, 0.4041], ["O", 0.4947, 0.0866, 0.3803], ["O", 0.877, 0.071, 0.5498], ["O", 0.0574, 0.9964, 0.4481], ["O", 0.5598, 0.2111, 0.7884], ["O", 0.4361, 0.7677, 0.9563], ["O", 0.8008, 0.4437, 0.106], ["Hf", 0.3882, 0.4333, 0.3779], ["O", 0.1722, 0.5878, 0.7669], ["Hf", 0.2674, 0.9672, 0.5842], ["Hf", 0.9382, 0.1435, 0.3784], ["O", 0.97, 0.4607, 0.9148], ["O", 0.4669, 0.5848, 0.4269], ["O", 0.4811, 0.077, 0.0115], ["O", 0.7232, 0.8529, 0.3294], ["O", 0.5017, 0.3634, 0.9385], ["Hf", 0.6786, 0.1076, 0.9321], ["O", 0.8828, 0.721, 0.8486], ["Hf", 0.5192, 0.8972, 0.0536], ["Hf", 0.3673, 0.2306, 0.9058], ["O", 0.1961, 0.1339, 0.8984], ["Hf", 0.1193, 0.9204, 0.3051], ["O", 0.717, 0.2959, 0.9573], ["Hf", 0.404, 0.6294, 0.1065], ["O", 0.8103, 0.1231, 0.0671], ["O", 0.083, 0.2485, 0.4182], ["O", 0.1607, 0.7948, 0.9002], ["Hf", 0.9999, 0.8302, 0.9423], ["O", 0.8334, 0.605, 0.2918], ["O", 0.9993, 0.069, 0.2283], ["Hf", 0.2973, 0.4605, 0.698], ["O", 0.8146, 0.279, 0.4397], ["O", 0.3265, 0.2619, 0.7136], ["O", 0.7002, 0.927, 0.068], ["O", 0.2407, 0.0207, 0.1997], ["O", 0.9338, 0.562, 0.6686], ["O", 0.3087, 0.5769, 0.2632], ["O", 0.0077, 0.6843, 0.4304], ["Hf", 0.6277, 0.3828, 0.798], ["O", 0.2864, 0.5826, 0.9841], ["O", 0.5159, 0.9612, 0.2194], ["Hf", 0.5275, 0.6312, 0.5869], ["O", 0.2874, 0.3937, 0.5202], ["O", 0.2942, 0.1474, 0.5186], ["O", 0.9237, 0.2905, 0.2369], ["Sc", 0.1525, 0.4628, 0.97], ["O", 0.7101, 0.6276, 0.5374], ["O", 0.5123, 0.4489, 0.6617], ["Hf", 0.1641, 0.2456, 0.5836], ["O", 0.6334, 0.1683, 0.5602]]}, "run_times": ["r²SCAN and HSE06 on the channel's crystal in our DFT code (8 atoms): 41 s on 16 vCPUs (AMD EPYC).", "melt, quench and vibrations of the glass with PET-MAD, 6 runs (106 atoms): 2,211 to 2,326 s each on 4 vCPUs (AMD EPYC).", "r²SCAN relaxation of the glass in our DFT code, 6 runs (106 atoms): 157 to 809 s each on 16 vCPUs (AMD EPYC, Intel Xeon).", "levels of the glass in our DFT code, once with HSE06 and twice with dielectric-dependent PBE0, 6 runs (106 atoms): 526 to 819 s each on 16 vCPUs (AMD EPYC, Intel Xeon).", "melt and quench of the insulator on the channel with PET-MAD, 10 runs (227 atoms): 1,003 to 1,336 s each on 16 vCPUs (AMD EPYC).", "r²SCAN relaxation of the stack in our DFT code, 10 runs (227 atoms): 254 to 584 s each on 16 vCPUs (Intel Xeon)."]}